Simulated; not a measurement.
{"formula": "LiInS2", "space_group": "Pna2_1", "property": "the gap's shift by zero-point motion and by warming, and its slope", "method": {"name": "the gap with temperature, starting from the crystal as relaxed in r²SCAN", "program": "VASP 6.6.1; our DFT code; the learned potential PET-OMAD; the learned potential PET-MAD", "settings": {"functional": "r2SCAN"}, "run_in": "r²SCAN", "by_quantity": ["band gap: r²SCAN's gap plus its shift to 300 K, by r²SCAN's harmonic phonons, and in part a learned potential's expansion of a structure that it relaxed and DFT didn't", "slope of the gap with temperature, zero-point shift of the gap: r²SCAN's harmonic phonons, and in part a learned potential's expansion of a structure that it relaxed and DFT didn't"], "in_general": "Second-order perturbation theory (Allen, Heine and Cardona, non-adiabatic) shifts the ground state's band edges by PBEsol's or r²SCAN's harmonic phonons, corrected for long polar waves. Thermal expansion comes from a learned potential, which relaxes the crystal itself, and its effect from the ground state's method. Anharmonicity, spin–orbit coupling and excitons are omitted. PBE's zero-point shifts mostly lie within 25% of measured ones (Miglio and others, 2020), and slopes are usually too gentle. A run that names no functional takes r²SCAN where the tool allows that for the crystal, and otherwise PBEsol. In our tests on 15 crystals, r²SCAN's zero-point shifts were 40% over measured ones at the median. PBEsol's shifts are ABINIT's or Quantum ESPRESSO 7.5's, with our own pseudopotentials. r²SCAN's are VASP's, from displaced supercells. Our scripts join the sums and work out α, the expansion, supercells' force constants and, outside ABINIT, the longest waves."}, "caution": "Some of these results are doubtful; see the notes after them.", "structure": {"cell": {"a": 6.934, "b": 8.095, "c": 6.527}, "sites": [["Li", "4a", 0.0852, 0.1242, 0], ["In", "4a", 0.0812, 0.6256, 0.0019], ["S", "4a", 0.081, 0.6279, 0.3818], ["S", "4a", 0.083, 0.1231, 0.3751]], "relaxed_in": "r²SCAN", "starting_structure": "a measured one from the Crystallography Open Database"}, "values": {"zero-point_shift_of_the_gap_with_r²SCAN's_phonons_in_meV": -191, "shift_of_the_gap_at_300_K_from_the_static_crystal's_with_r²SCAN's_phonons_in_meV": -373, "change_of_the_gap_with_temperature_near_300_K_with_r²SCAN's_phonons_in_meV/K": -0.897, "change_of_the_gap_with_temperature_near_300_K_at_a_fixed_lattice_with_r²SCAN's_phonons_in_meV/K": -0.776, "zero-point_shift_of_the_gap_at_a_fixed_lattice_with_r²SCAN's_phonons_in_meV": -169, "shift_of_the_gap_at_300_K_at_a_fixed_lattice_with_r²SCAN's_phonons_in_meV": -331, "band_gap_at_300_K_with_r²SCAN's_phonons_in_eV": 2.39, "Fröhlich_coupling_α_of_the_more_strongly_coupled_carrier_with_r²SCAN's_phonons": 1.8}, "notes_on_the_results": {"notes": ["The gap with temperature, by the non-adiabatic theory of Allen, Heine and Cardona in VASP, with r²SCAN's electrons and harmonic phonons in the ground state's own cell. Between the ground state's band edges this calculation has a gap of 2.78 eV.", "At a fixed lattice, zero-point motion moves the valence edge (at Γ) by +91 meV and the conduction edge (at Γ) by −78, and so the gap by −169. At 300 K these are +166, −165 and −331 meV.", "For comparison, the long-range field of polar phonons alone would bind a hole by 77 meV (α = 1.8, with ⟨√m⟩² = 1.4 electron masses), and an electron by 38 meV (α = 0.92, with ⟨√m⟩² = 0.34 electron masses). That is Fröhlich's αħω, with ε∞ = 4.6, ε₀ = 7.5 and a mean polar phonon of 42 meV. The Born charges and ε∞ are by perturbation theory in our DFT code, with r²SCAN.", "The phonons' mean energy is 29 meV. The atoms' root mean square displacements along one axis at 0 and 300 K are, in pm: Li 9.2 and 14.4; S 5.5 and 11.3; In 4.2 and 11.2.", "The thermal expansion is by the quasi-harmonic approximation to first order, in the learned potential PET-OMAD, on a structure that the potential relaxed and DFT didn't. Put on the ground state's own cell, it changes the volume by +1.01% at 0 K and +1.39% at 300 K, by which temperature it has changed a by +0.66%, b by +0.66% and c by +0.05%. In r²SCAN that moves the gap by −21 and −42 meV, with a slope of −0.121 meV/K near 300 K. A second learned potential, PET-MAD, gives its own expansion, likewise of a structure that it relaxed, by which the gap in r²SCAN moves by −20 and −35 meV, with a slope of −0.101 meV/K. Such potentials' expansions are typically 10 to 20% off measurement, and they often err on which axis expands more.", "In all, the gap lies −191 meV from the static crystal's at 0 K, and −373 meV at 300 K. Near 300 K it changes by −0.897 meV/K: −0.776 by vibrations and −0.121 by expansion. With r²SCAN's static gap of 2.76 eV, that leaves 2.39 eV at 300 K.", "The phonons were calculated in one supercell, of 64 atoms and with one wave vector for its electrons, and interpolated to a mesh of 12×10×12, with a correction for longer polar waves. Halving that mesh moves the shifts at 0 and 300 K by 16 and 3 meV, and the slope by 0.09 meV/K. The sum's broadening, of 20 meV, makes the polar phonons' part of the slope a tenth or two too steep. The interpolation has the atoms' dipoles but not their quadrupoles, which overstates the piezoelectric coupling to sound, and can steepen the gap's fall by a few hundredths of a meV/K."], "on_the_method": {"caveats": ["A second learned potential, PET-MAD, gives its own expansion, likewise of a structure that it relaxed, by which the gap in r²SCAN moves by −20 and −35 meV, with a slope of −0.101 meV/K. Such potentials' expansions are typically 10 to 20% off measurement, and they often err on which axis expands more."]}}, "run_times": {"this_calculation": ["Our DFT code, r²SCAN single point, 8 runs (16 atoms): from 13 s to 38 s (both of those: 120 k-points) on 4 vCPUs, summing to 2.7 min.", "Our DFT code, r²SCAN DFPT permittivity and Born charges with their ground state (16 atoms, 48 k-points, further k-points of its own for the field's response): 1.8 min on 4 vCPUs (Intel Xeon 6975P-C).", "The learned potential PET-OMAD, relaxation, and quasi-harmonic phonons in supercells (16-atom unit cell): 3.9 min on 4 vCPUs (AMD EPYC).", "Our DFT code, r²SCAN single point with band energies, 6 runs (16 atoms, 36 k-points, bands at 46 k-points): 8 to 11 s each on 16 vCPUs (AMD EPYC), summing to 56 s.", "Our DFT code, r²SCAN single point with band energies (16 atoms, 36 k-points, bands at 30 k-points): 35 s on 4 vCPUs (Intel Xeon).", "The learned potential PET-MAD, relaxation, and quasi-harmonic phonons in supercells (16-atom unit cell): 5.5 min on 4 vCPUs (AMD EPYC)."]}}